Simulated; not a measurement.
{"formula": "La8Ni2Ir", "space_group": "C2/m", "property": "electric field gradients and quadrupole couplings", "method": {"name": "r²SCAN", "program": "our DFT code", "known_error": "These runs use our DFT code's usual PAW data, as the ground state did."}, "notes": ["The gradients are for atoms at rest. Vzz is the tensor's principal value of largest size. A coupling is the size of eQVzz/h, for the isotope's tabulated quadrupole moment Q (Stone, IAEA, INDC(NDS)-0833, 2021). A site's number counts its element's sites in the structure's order.", "Spin–orbit coupling is left out, which can move the gradients at and beside Ir. In our tests it moved some heavy elements' by next to nothing, and Bi's in Bi₂Se₃ by over half.", "The gradients are those of the magnetic state, whose order, uneven filling of the orbitals or slight distortion can give a site a gradient or an asymmetry that the structure's symmetry forbids. Where it makes a site's atoms differ, the largest is given. An NQR line leaves out the hyperfine field of that order, which would split it."], "caution": "Some of these results are doubtful; see the notes after them.", "structure": {"cell": {"a": 19.314, "b": 3.963, "c": 9.216, "beta": 93.89}, "sites": [["La", "4i", 0.1009, 0, 0.547], ["La", "4i", 0.1535, 0, 0.962], ["La", "4i", 0.273, 0, 0.6701], ["La", "4i", 0.4866, 0, 0.7885], ["Ni", "4i", 0.3313, 0, 0.2695], ["Ir", "2a", 0, 0, 0]], "relaxed_in": "r²SCAN", "starting_structure": "a calculated one from the Alexandria database"}, "values": {"sites": {"La1": {"Vzz_1e21_V_per_m2": 5.02, "asymmetry": 0.76, "isotope": "139La", "quadrupole_coupling_size_MHz": 25.0, "highest_NQR_line_MHz": 5.03}, "La2": {"Vzz_1e21_V_per_m2": -3.12, "asymmetry": 0.12, "isotope": "139La", "quadrupole_coupling_size_MHz": 15.5, "highest_NQR_line_MHz": 3.33}, "La3": {"Vzz_1e21_V_per_m2": -4.58, "asymmetry": 0.52, "isotope": "139La", "quadrupole_coupling_size_MHz": 22.8, "highest_NQR_line_MHz": 4.75}, "La4": {"Vzz_1e21_V_per_m2": -3.57, "asymmetry": 0.44, "isotope": "139La", "quadrupole_coupling_size_MHz": 17.8, "highest_NQR_line_MHz": 3.73}, "Ni": {"Vzz_1e21_V_per_m2": 5.66, "asymmetry": 0.5, "isotope": "61Ni", "quadrupole_coupling_size_MHz": 22.2, "highest_NQR_line_MHz": 11.5}, "Ir": {"Vzz_1e21_V_per_m2": -22.8, "asymmetry": 0.28, "Vzz_axis": "towards a neighbouring La", "isotope": "191Ir", "quadrupole_coupling_size_MHz": 450, "highest_NQR_line_MHz": 228}}}, "ground_state": {"method": "r²SCAN", "program": "our DFT code", "energy_above_hull_meV_per_atom": 42, "magnetic_order": "ferromagnetic", "kind_of_order_is_decided_in_this_method": false}, "notes_on_the_results": {"notes": ["The gradient at Ir is less sure than the known error says.", "The gradient at Ni is less sure than the known error says. In our repeats of gradients over 0.3 × 10²¹ V/m² that passed our other checks, our DFT code's and VASP's sizes differed by over a quarter at 17 of 48 sites of Ni, against 4% of the sites of most other elements.", "At La1, La2, La3, La4 and Ni, a coarser mesh of k-points may change the gradient by up to a quarter, or by 0.04 × 10²¹ V/m² where it is small.", "The remaining notes are on the crystal's structure and ground state.", "The magnetic order is undecided, since the lowest states are too close to rank with confidence. DFT often gives a metal weak moments that the real one lacks, so this one's may not be real."]}, "run_times": {"this_property": ["Our DFT code, r²SCAN single point with electric field gradients (11 atoms, 576 k-points, spin-polarised): 4.3 min on 16 vCPUs (Intel Xeon).", "Our DFT code, r²SCAN single point with electric field gradients on a coarser k-mesh as a check (11 atoms, 270 k-points, spin-polarised): 3.1 min on 16 vCPUs (Intel Xeon).", "Together these used 2.0 vCPU-hours."]}}